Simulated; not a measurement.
{"property": "adsorption energy", "adsorbate": "Si2H6", "adsorbate_name": "disilane", "adsorbate_formula": "H6Si2", "surface": "bare Pd(111)", "series": ["Adsorption of Si2H6 on the close-packed faces of bare metals, changing the metal"], "definition": "The energy of the slab with one adsorbate, less those of the relaxed clean slab and the free adsorbate, so that a negative one means binding. It has no zero-point, thermal or spin–orbit term.", "method": "Plane-wave PAW DFT, with a dipole correction and Gaussian smearing of 0.2 eV, extrapolated to none. r²SCAN+rVV10 relaxed the slabs at a cutoff of 570 eV with a shifted 2×2 mesh, and their energies are single points with a shifted 3×3 mesh. rev-vdW-DF2, vdW-DF2 and RPBE each relaxed the lowest structure and its references again, with no search of its own (so a looser form may be lower in it) and with the slab scaled to its own lattice, at 510 eV (570 for vdW-DF2). The free adsorbate is in a box, at Γ with 0.01 eV of smearing. The DFT code's cutoffs are the middle of a smooth edge, and its single points have its search for lower electronic states. The slab's runs have no spin, though r²SCAN+rVV10 would lower the clean one's free energy at this smearing by 0.43 eV by making it magnetic, which is probably an artefact.", "slab": "The slab was cut from the bulk crystal, with 4 atomic layers. The lowest 2 are held at the bulk's places. Its cell has 64 Pd, and one adsorbate on one side, which is 0.95 per nm².", "search": "The learned potential PET-MAD with D3 and another learned potential proposed poses from 240 starts and 48 further moves. DFT took a few steps in 5 trials, and went on to relax 3. The search was for the whole molecule, and didn't look for its reactions, whose products may lie much lower. Starts were put in contact, so a barrier may lie between the gas and a structure here.", "known_errors": "Against 21 measured energies of atoms, CH₃, CO and NO on late transition metals, most at a higher coverage than ours, r²SCAN+rVV10 failed our check. It missed them by 0.55 eV on average (23% of their mean), always binding too strongly, and changes between like cases by 0.14 eV (38%). The other methods' errors in the energies were 20% in rev-vdW-DF2, 8% in vdW-DF2 and 8% in RPBE. For CO and NO alone r²SCAN+rVV10's error was 51%, and it put CO on another site on 4 of 5 metals where it is measured on top. None of those adsorbates had Si. Against the RPA on its own structures, on Cu, Ru, Mo and TiN, r²SCAN+rVV10 bound molecules more strongly by 0.42 eV on average (44%, in 38 cases), and atoms and radicals by 0.45 eV (12%, in 17). rev-vdW-DF2 did so by 21% and 13%. In 70 random cases, two searches that were at least as thorough as this one differed by over 0.05 eV in five (by up to 1.2 eV, or about 50%), and in a sixth only one of them found a minimum with the molecule whole. So a lower structure is missed in a few per cent or more. In 25 cases, 1.3 to 2 times the area moved the energy by 0.02 eV on average (1%), and 0.19 at most. On ten metallic faces two more held layers moved CO's and O's energies by 0.06 eV on average (2%), and by 0.13 at most.", "outcome": "No start stayed whole when DFT relaxed it, even one that began with no bond to the surface, so there is no value for the whole adsorbate. The rest is for the lowest product of those starts or of the same at other sites, which needn't be the lowest that there is.", "energy_of_that_product_eV": {"r²SCAN+rVV10": -5.93, "rev-vdW-DF2": -5.28, "vdW-DF2": -2.91, "RPBE": -3.97}, "agreement": "The 4 functionals agree on the sign. They span 3.02 eV, or 51% of r²SCAN+rVV10's value.", "in_r²SCAN+rVV10": {"geometry": {"about": "A bond here is a distance within 0.4 Å of the sum of two covalent radii, or 0.3 Å with H.", "binding": "It is split into 2 × SiH (bonded to the surface's Pd) and 4 × H (bonded to the surface's Pd). Within the adsorbate 4 Si–H and 1 Si–Si bonds opened.", "bonds_to_the_surface": {"adsorbate Si (which had bonds to 3 H and 1 Si) to surface Pd": {"ang": [2.22, 2.23, 2.25, 2.26, 2.28, 2.29], "bond_index_ICOBI": [0.63, 0.61, 0.6, 0.59, 0.48, 0.47]}, "adsorbate H (which had bonds to 1 Si) to surface Pd": {"ang": [1.76, 1.76, 1.76, 1.78, 1.78, 1.79, 1.8, 1.8, 1.83, 1.84, 1.84, 1.85], "bond_index_ICOBI": [0.26, 0.26, 0.26, 0.26, 0.25, 0.25, 0.24, 0.24, 0.21, 0.21, 0.21, 0.2]}}, "height_of_its_lowest_Si_over_the_outermost_Pd_ang": 1.59, "its_most_changed_bonds_free_and_adsorbed_ang": {"Si–H": [[1.485, 1.492], [1.485, 1.492]]}, "largest_move_in_the_slab_but_for_H_ang": {"Pd": 0.14}, "shortest_distance_to_its_periodic_images_ang": 4.07}, "rVV10's_term_within_the_whole_eV": -0.57, "bader_charges_e": {"warning": "Some basins in these runs were ill defined or lay off the nuclei, so these charges are less sure than usual.", "net_on_the_adsorbate's_atoms": 2.04, "at_its_closest_bonds_before_and_after": {"adsorbate Si (which had bonds to 3 H and 1 Si)": [2.05, 1.86], "adsorbate H (which had bonds to 1 Si)": [-0.68, -0.1], "surface Pd": [-0.03, -0.36]}}, "dipole_of_the_free_adsorbate_debye": 0.0, "work_function_clean_and_covered_eV": [5.33, 4.87], "d_band_centre_of_the_clean_site_from_the_fermi_level_eV": {"Pd": -1.82}, "other_relaxed_structures": [{"binding": "It is split into SiH2 (bonded to the surface's Pd), 3 × H (bonded to the surface's Pd) and SiH (bonded to the surface's Pd). Within the adsorbate 3 Si–H and 1 Si–Si bonds opened.", "energy_from_the_same_zero_eV": -4.62}], "structure": {"about": "In Å, from the slab's nearest atom, with z along the outward normal.", "cell_ang": [[11.004, 0.0, 0.0], [-5.502, 9.529, 0.0], [0.0, 0.0, 28.0]], "adsorbate": ["Si 4.12 -0.94 1.62", "H 1.29 -0.83 0.86", "H 4.17 -4.11 0.89", "H 4.01 -1.01 3.11", "Si 5.57 1.67 1.61", "H 8.41 1.55 0.84", "H 5.61 1.78 3.10", "H 4.11 4.08 0.86"], "nearest_atoms_of_the_slab": ["Pd 0.00 0.00 0.00", "Pd 9.71 2.38 -0.01", "Pd 2.74 4.79 -0.01", "Pd 5.56 -4.81 0.01", "Pd 2.77 -4.78 0.01", "Pd 8.30 -0.04 0.03", "Pd 1.38 -2.42 0.02", "Pd 5.54 4.78 0.03", "Pd 4.16 -2.49 0.03", "Pd 4.10 2.41 0.08", "Pd 2.74 0.01 0.10", "Pd 6.98 2.42 0.04", "Pd 5.56 -0.04 0.10", "Pd 4.16 -3.99 -2.28", "Pd 4.14 7.14 -0.02", "Pd 1.39 2.38 -0.02", "Pd 6.93 -2.40 -0.01", "Pd 9.66 0.77 -2.27", "Pd 4.17 5.54 -2.27", "Pd 0.04 -1.61 -2.27", "Pd 8.29 3.15 -2.27", "Pd 2.79 3.16 -2.26", "Pd 1.42 0.77 -2.26", "Pd 6.90 0.77 -2.25", "Pd 2.79 -1.61 -2.26", "Pd 5.54 3.15 -2.25"]}}, "as_the_other_functionals_relaxed_it": {"rev-vdW-DF2": {"lattice_longer_by_percent": 0.6, "bond_from_its_Si_to_Pd_ang": 2.24}, "vdW-DF2": {"lattice_longer_by_percent": 5.1, "bond_from_its_Si_to_Pd_ang": 2.27}, "RPBE": {"lattice_longer_by_percent": 2.3, "bond_from_its_Si_to_Pd_ang": 2.26}}, "orbital_levels_from_the_vacuum_eV": {"about": "An empty level within 1.2 eV of the vacuum is left out.", "r²SCAN+rVV10": {"free_adsorbate": {"highest_filled": -7.5}}}, "runs_below": "They are those on the slab with its adsorbate, and any that ran out of memory. The references' had like inputs, and are left out with their warnings. The first steps were stopped after six on purpose, which the DFT code can call a failure.", "run_times": ["relaxations with a learned potential, and not DFT (72 atoms): 27 s on one shared H100.", "search for poses with the learned potential PET-MAD-S 1.6.0 and D3 (72 atoms): 1,059 s on 16 vCPUs (Intel Xeon).", "r²SCAN+rVV10 first steps from several poses in the DFT code, 2 runs (72 atoms): 229 to 773 s each on 8 vCPUs (AMD EPYC, Intel Xeon).", "r²SCAN+rVV10 relaxation, 2 runs (72 atoms): 254 to 853 s each on 8 vCPUs (AMD EPYC, Intel Xeon).", "r²SCAN+rVV10 single point, 2 runs (72 atoms): 328 to 659 s each on 8 vCPUs (AMD EPYC).", "rev-vdW-DF2 relaxation (72 atoms): 209 s on 8 vCPUs (Intel Xeon).", "rev-vdW-DF2 single point (72 atoms): 137 s on 8 vCPUs (Intel Xeon).", "vdW-DF2 relaxation (72 atoms): 145 s on 8 vCPUs (AMD EPYC).", "vdW-DF2 single point (72 atoms): 60 s on 16 vCPUs (AMD EPYC).", "RPBE relaxation (72 atoms): 292 s on 8 vCPUs (Intel Xeon).", "RPBE single point (72 atoms): 155 s on 8 vCPUs (Intel Xeon)."]}